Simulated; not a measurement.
{"formula": "BeSiN2", "space_group": "Pna2_1", "property": "the elastic constants, and the bulk, shear and Young's moduli", "method": {"name": "small strains, starting from the crystal as relaxed in vdW-DF3-opt2", "program": "VASP 6.6.1", "run_in": "vdW-DF3-opt2", "as_run": ["VASP strained the relaxed crystal, in vdW-DF3-opt2."], "in_general": "The cell is strained slightly along each independent direction, its atoms are relaxed, and the elastic constants are read from the stresses, in the ground state's own method and magnetic order. The moduli are Hill's means for a dense polycrystal at 0 K. They say how a perfect crystal gives at first, and nothing of when it yields or breaks. Our DFT code, VASP or ABINIT gives the forces and stresses, and our own scripts fit the constants to them. Outside our DFT code they also relax the atoms, and they correct VASP's stress for its cutoff."}, "notes": ["VASP strained the relaxed crystal, in vdW-DF3-opt2."], "values": {"bulk_modulus_in_GPa": 226, "shear_modulus_in_GPa": 177, "Young's_modulus_in_GPa": 421}, "structure": {"cell": {"a": 4.983, "b": 5.752, "c": 4.687}, "sites": [["Be", "4a", 0.0831, 0.1253, 0], ["Si", "4a", 0.0857, 0.6251, -0.0006], ["N", "4a", 0.0836, 0.127, 0.378], ["N", "4a", 0.0799, 0.6231, 0.3748]], "relaxed_in": "vdW-DF3-opt2", "starting_structure": "a measured one from the Crystallography Open Database"}, "notes_on_the_results": {"notes": ["Elastic constants in GPa (atoms relaxed under strains of about 1%, x along a and y in the plane of a and b): C₁₁ = 501, C₁₂ = 122, C₁₃ = 77.0, C₂₂ = 467, C₂₃ = 75.2, C₃₃ = 519, C₄₄ = 156, C₅₅ = 149, C₆₆ = 184.", "A polycrystal, by Hill's mean: bulk modulus 226 GPa, shear modulus 177 GPa, Young's modulus 421 GPa, Poisson's ratio 0.19."]}, "run_times": {"this_calculation": ["The learned potential PET-OMat, finite-difference Hessian to precondition DFT's relaxation, 6 runs (16 atoms): 15 to 16 s each on 4 vCPUs (AMD EPYC), summing to 94 s.", "VASP, vdW-DF3-opt2 relaxation in a fixed cell for the elastic constants, 6 runs (16 atoms, 150 k-points, 3 steps): 70 s to 2.6 min each on 32 vCPUs, summing to 11 min.", "Together these used 5.7 vCPU-hours."]}}